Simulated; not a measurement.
{"formula": "Cs2MgHf2Te6", "space_group": "C2/m", "property": "electric field gradients and quadrupole couplings", "method": {"name": "r²SCAN+rVV10", "program": "dft", "known_error": "In our tests on 74 crystals, 83 quadrupole couplings of various elements lay typically 10% from the measured ones, and within 25% four times in five, though small ones can be far off."}, "notes": ["The gradients are for atoms at rest. Vzz is the tensor's principal value of largest size. A coupling is the size of eQVzz/h, for the isotope's tabulated quadrupole moment Q (Stone, IAEA, INDC(NDS)-0833, 2021). A site's number counts its element's sites in the structure's order.", "Spin–orbit coupling is left out, which can move the gradients at and beside Hf and Te. In our tests it moved some heavy elements' by next to nothing, and Bi's in Bi₂Se₃ by over half.", "The remaining notes are on the crystal's structure and ground state.", "Without spin–orbit coupling, a narrow gap in r²SCAN+rVV10 of a compound of Sb, Te, Hg or Tl can be too wide as well as too narrow.", "With spin–orbit coupling a gap in r²SCAN+rVV10 is usually too narrow, so it needn't be nearer the real one than the gap without."], "values": {"sites": {"Cs": {"Vzz_1e21_V_per_m2": -10.2, "asymmetry": 0.07, "isotope": "133Cs", "quadrupole_coupling_size_MHz": 0.842, "highest_NQR_line_MHz": 0.18}, "Mg": {"Vzz_1e21_V_per_m2": -0.33, "asymmetry": 0.6, "Vzz_axis": "at 49° to its shortest bond (to Te)", "isotope": "25Mg", "quadrupole_coupling_size_MHz": 1.57, "highest_NQR_line_MHz": 0.443}, "Hf": {"Vzz_1e21_V_per_m2": -3.89, "asymmetry": 0.17, "isotope": "177Hf", "quadrupole_coupling_size_MHz": 317, "highest_NQR_line_MHz": 67.8}, "Te1": {"Vzz_1e21_V_per_m2": -3.18, "asymmetry": 0.5}, "Te2": {"Vzz_1e21_V_per_m2": -3.6, "asymmetry": 0.42}}}, "structure": {"cell": {"a": 7.256, "b": 12.535, "c": 9.327, "beta": 104.55}, "sites": [["Cs", "4g", 0, 0.1644, 0], ["Mg", "2c", 0, 0, 0.5], ["Hf", "4h", 0, 0.3327, 0.5], ["Te", "4i", 0.2876, 0, 0.3161], ["Te", "8j", 0.2302, 0.169, 0.6817]], "relaxed_in": "r²SCAN+rVV10", "starting_structure": "a calculated one from the Alexandria database"}, "ground_state": {"method": "r²SCAN+rVV10", "program": "dft", "energy_above_hull_meV_per_atom": 23, "magnetic_order": "none"}, "run_times": {"this_property": ["r²SCAN+rVV10 single point with electric field gradients (11 atoms, 100 k-points): 18 s on 16 vCPUs (Intel Xeon)."]}}